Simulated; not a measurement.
{"material": "amorphous SiO₂/largely crystalline HfO₂ with an oxide layer of 75% Sn and 25% Y", "family": "dipole layers between amorphous silica and largely crystalline hafnia", "design": {"dopant": "Sn", "codopant": "Y", "share": 25}, "added_cations_1e14_per_cm2": {"Sn": 5.44, "Y": 1.81}, "method": "Learned potentials made this structure. NEP89 quenched the two films, and PET-MAD relaxed them, and then, with every mass set to 25 u, melted the middle of the stack at 5000 K, held it at 3200 K for 4.5 ps, cooled it to 1400 K in 9 ps and then to 100 K, and relaxed it. r²SCAN at 500 eV (PAW, Γ point, dipole correction) then relaxed it for up to 12 steps, towards 0.12 eV/Å. Atoms tagged 0 stayed where the potentials put them, and those tagged 2 moved as one body. The undoped stacks' and crystalline oxides' values were calculated beforehand in the DFT code, with the same PAW files. A threshold shift is the vacuum step of a blank, which is the same stack with a layer of HfO₂, less this stack's.", "check_against_measurements": "This method missed its check: for six elements, differences between mean shifts were 0.32 V off, where 0.25 was allowed and predicting no change gives 0.44. That supports a large change's direction, and not its size. The other quantities are unchecked. No measured shift was compared for Sn. Measured with Y alone, in other stacks: −0.14 V for 0.1 nm of its oxide, and −0.22 V for 0.7 nm (Zheng et al., IEEE Transactions on Electron Devices, 2022).", "limits": "There is no silicon channel, gate metal or fixed charge, and the layer was put at the interface by hand. The potentials have no explicit long-range electrostatics. PET-MAD's energies favour large dipoles more than r²SCAN's do, so it probably exaggerates differences between layers. The slab's free faces can set its gap. The melt's height is fixed by an assumed volume for each oxide, which the added thickness mostly repeats.", "note": "This is one small glass. Its step scatters from glass to glass by 0.6 to 1.2 V, depending on the layer, so only the mean of many is a prediction. A state's shares are as the DFT code divides it among the atoms, and another division would give other shares.", "zero_of_the_shifts": "The blank only adds HfO₂ to HfO₂, which should shift nothing, yet its vacuum step lies 0.26 ± 0.05 V from that of the stack with no layer, for an unknown cause. So the zero of these shifts is unsure by about that much, and those from the blank were mostly more negative than the measured ones. This layer's mean shift is negative from the blank and positive from the stack with no layer, so the calculation doesn't show which way it moves a threshold.", "threshold_shift_of_all_cells_V": {"mean": -0.056, "standard_error": 0.067, "cells": 123, "mean_from_the_stack_with_no_layer": 0.187}, "r2SCAN": {"vacuum_step_hafnia_less_silica_eV": -1.654, "slab_gap_eV": 3.439, "highest_filled_state_shares": {"Si": 0.0, "O": 0.96, "Hf": 0.04, "Sn": 0.0, "Y": 0.0}, "lowest_empty_state_shares": {"Si": 0.02, "O": 0.57, "Hf": 0.1, "Sn": 0.3, "Y": 0.02}, "threshold_shift_V": 0.038, "largest_force_left_eV_per_angstrom": 0.218, "dopants": {"Sn": {"effective_coordination_number": 5.12, "oxygen_bond_angstrom": 2.05, "share_of_its_oxygens_on_Si": 0.28, "share_of_its_oxygens_on_Hf": 0.62}, "Y": {"effective_coordination_number": 4.22, "oxygen_bond_angstrom": 2.209, "share_of_its_oxygens_on_Si": 0.38, "share_of_its_oxygens_on_Hf": 0.25}}, "Si_O_Si_bridges": 44, "oxygens_on_one_Si": 8, "O_O_bonds": 0}, "structure_from_the_learned_potentials": {"cell_angstrom": [10.5, 10.5, 29.0], "elements": "Si O Si O O O O O O Si O O O O Si Si O Si O Si O O O O Si O Si Si O O Si O O Si Si Si O O O Si O Si O O O Si Si Si Si O O O O O O O O O O O Si Si O O Si O O Si O O O O Hf O O O O O O O O O O O Hf Hf Hf O Hf O O O O O Hf Hf O O Hf O Hf O O O Hf O O O O Hf Hf O O Hf O O O O Hf Hf O O Hf Hf O O Hf O O Hf O O O Hf Hf O O O Hf O Hf O Hf O O O O O O Sn O Y O O O Y Sn O Sn O O Sn O O Sn Sn O", "tags": "11101010110010101110000110000110000010011010110111100110111000100001110011112122211211121222111221212222121122212221211121121112211112211221222211111111111111111111111", "positions_angstrom": [[5.394, 9.365, 11.333], [9.89, 1.381, 10.028], [1.793, 9.107, 11.057], [9.895, 1.526, 6.092], [6.236, 2.312, 12.076], [2.95, 8.216, 5.37], [2.303, 10.209, 12.116], [3.954, 6.67, 8.795], [8.87, 2.475, 12.435], [9.493, 0.004, 10.805], [7.539, 0.433, 5.324], [5.524, 9.154, 5.295], [1.345, 7.601, 11.534], [8.316, 4.594, 7.736], [4.624, 7.643, 13.69], [4.426, 3.384, 8.618], [3.646, 1.985, 12.452], [7.258, 4.48, 8.966], [1.78, 1.912, 10.652], [0.412, 2.685, 6.635], [1.203, 8.597, 7.282], [1.874, 0.763, 8.26], [1.94, 2.366, 6.219], [7.44, 5.839, 9.921], [8.191, 5.964, 11.377], [10.326, 4.081, 6.07], [7.068, 9.426, 5.765], [8.041, 10.284, 8.365], [0.317, 2.795, 8.264], [5.452, 8.537, 9.93], [2.164, 1.358, 12.175], [9.375, 7.399, 7.316], [2.1, 6.208, 6.864], [9.219, 7.242, 5.698], [4.06, 9.236, 6.025], [2.875, 1.327, 7.07], [9.263, 10.319, 12.401], [3.12, 4.274, 8.29], [8.546, 5.795, 5.373], [7.627, 3.034, 11.651], [4.438, 8.457, 12.301], [1.636, 7.568, 6.092], [7.817, 6.954, 12.627], [5.764, 4.244, 8.265], [7.612, 3.276, 10.028], [4.84, 1.886, 11.371], [8.265, 1.59, 6.201], [4.13, 8.266, 9.04], [0.506, 6.704, 10.452], [4.566, 2.912, 10.153], [8.093, 10.091, 9.977], [0.289, 7.352, 5.165], [3.415, 0.221, 6.026], [9.809, 5.857, 11.168], [2.848, 8.877, 9.834], [9.588, 9.929, 8.029], [6.744, 9.586, 12.121], [5.162, 6.109, 13.552], [0.442, 9.8, 10.471], [7.849, 1.303, 7.779], [10.303, 8.498, 8.079], [2.657, 5.803, 8.339], [1.509, 5.854, 9.507], [7.112, 9.356, 7.397], [8.732, 4.411, 6.192], [4.313, 8.902, 7.576], [8.168, 8.371, 5.164], [0.857, 1.649, 9.32], [4.01, 1.945, 15.721], [10.25, 7.738, 9.49], [4.19, 2.051, 7.715], [7.878, 3.098, 5.699], [4.07, 9.856, 18.437], [7.57, 0.617, 14.726], [0.801, 3.287, 19.555], [2.742, 3.52, 17.932], [0.746, 4.266, 23.835], [4.294, 3.307, 19.896], [4.248, 4.267, 23.835], [0.747, 9.516, 23.836], [9.499, 1.857, 21.826], [7.644, 0.752, 20.169], [3.197, 7.69, 14.434], [7.747, 9.514, 23.835], [5.984, 7.763, 16.592], [4.254, 4.882, 18.305], [6.029, 7.452, 19.829], [4.249, 9.515, 23.835], [2.291, 7.368, 19.747], [5.998, 9.832, 22.016], [5.996, 1.859, 21.826], [9.499, 9.832, 22.015], [0.772, 6.793, 16.114], [5.918, 8.357, 14.544], [0.696, 4.593, 17.915], [2.497, 8.365, 23.406], [4.244, 7.075, 23.773], [2.329, 6.045, 18.163], [9.498, 3.115, 23.408], [0.839, 3.544, 16.239], [4.248, 5.7, 22.305], [7.75, 4.266, 23.836], [7.75, 7.074, 23.776], [4.249, 1.825, 23.782], [9.618, 7.379, 19.688], [2.497, 4.584, 22.017], [4.362, 6.23, 16.656], [2.612, 0.874, 18.177], [9.499, 4.579, 22.013], [5.998, 3.115, 23.409], [9.499, 8.364, 23.407], [7.899, 8.502, 19.827], [0.748, 7.073, 23.78], [4.249, 0.453, 22.31], [2.492, 7.111, 21.822], [4.056, 8.466, 19.897], [0.749, 1.824, 23.781], [4.332, 0.728, 20.099], [7.741, 4.779, 18.531], [0.705, 10.198, 18.286], [2.5, 1.862, 21.828], [9.351, 0.735, 18.262], [9.476, 2.194, 19.679], [2.498, 3.117, 23.41], [7.699, 8.874, 16.762], [0.675, 5.994, 20.153], [2.578, 2.233, 19.71], [5.999, 4.583, 22.017], [5.999, 7.108, 21.824], [5.98, 2.152, 19.656], [4.349, 5.968, 20.039], [0.757, 0.814, 20.075], [9.322, 3.593, 18.111], [7.749, 0.45, 22.308], [0.747, 5.702, 22.306], [0.825, 0.572, 16.373], [6.938, 3.809, 14.959], [7.748, 1.824, 23.778], [0.749, 0.452, 22.309], [7.777, 5.974, 20.191], [7.75, 5.699, 22.306], [9.501, 7.108, 21.824], [5.998, 8.365, 23.406], [2.499, 9.836, 22.018], [2.262, 8.732, 18.014], [7.562, 4.625, 12.19], [9.386, 6.117, 17.98], [5.922, 8.949, 18.439], [9.923, 8.651, 17.934], [6.981, 5.525, 14.039], [6.199, 0.971, 17.928], [6.127, 2.039, 15.798], [6.326, 6.362, 18.157], [4.277, 8.899, 16.624], [7.681, 3.289, 19.957], [9.695, 1.316, 13.994], [9.405, 7.604, 16.25], [7.655, 6.527, 15.677], [7.706, 9.322, 13.759], [5.999, 3.717, 17.978], [0.728, 8.604, 20.022], [7.71, 10.046, 18.452], [9.387, 8.717, 14.593], [4.877, 0.343, 10.881], [2.688, 7.402, 16.335], [2.17, 2.053, 16.267], [1.216, 1.734, 13.408]]}, "structure_after_r2SCAN": {"cell_angstrom": [10.5, 10.5, 29.0], "elements": "Si O Si O O O O O O Si O O O O Si Si O Si O Si O O O O Si O Si Si O O Si O O Si Si Si O O O Si O Si O O O Si Si Si Si O O O O O O O O O O O Si Si O O Si O O Si O O O O Hf O O O O O O O O O O O Hf Hf Hf O Hf O O O O O Hf Hf O O Hf O Hf O O O Hf O O O O Hf Hf O O Hf O O O O Hf Hf O O Hf Hf O O Hf O O Hf O O O Hf Hf O O O Hf O Hf O Hf O O O O O O Sn O Y O O O Y Sn O Sn O O Sn O O Sn Sn O", "tags": "11101010110010101110000110000110000010011010110111100110111000100001110011112122211211121222111221212222121122212221211121121112211112211221222211111111111111111111111", "positions_angstrom": [[5.367, 9.46, 11.165], [9.897, 1.399, 10.019], [1.829, 9.128, 11.002], [9.895, 1.526, 6.092], [6.258, 2.333, 12.045], [2.95, 8.216, 5.37], [2.271, 10.238, 12.098], [3.954, 6.67, 8.795], [8.881, 2.439, 12.42], [9.542, -0.02, 10.714], [7.539, 0.433, 5.324], [5.524, 9.154, 5.295], [1.353, 7.645, 11.501], [8.316, 4.594, 7.736], [4.475, 7.57, 13.312], [4.426, 3.384, 8.618], [3.715, 1.965, 12.423], [7.254, 4.475, 8.941], [1.775, 1.951, 10.659], [0.412, 2.685, 6.635], [1.203, 8.597, 7.282], [1.874, 0.763, 8.26], [1.94, 2.366, 6.219], [7.43, 5.85, 9.852], [8.192, 6.012, 11.279], [10.326, 4.081, 6.07], [7.068, 9.426, 5.765], [8.041, 10.284, 8.365], [0.317, 2.795, 8.264], [5.529, 8.58, 9.814], [2.224, 1.375, 12.132], [9.375, 7.399, 7.316], [2.1, 6.208, 6.864], [9.219, 7.242, 5.698], [4.06, 9.236, 6.025], [2.875, 1.327, 7.07], [9.324, 10.221, 12.288], [3.12, 4.274, 8.29], [8.546, 5.795, 5.373], [7.673, 3.046, 11.625], [4.338, 8.538, 12.033], [1.636, 7.568, 6.092], [7.671, 7.07, 12.398], [5.764, 4.244, 8.265], [7.622, 3.279, 10.007], [4.876, 1.922, 11.298], [8.265, 1.59, 6.201], [4.159, 8.256, 9.014], [0.51, 6.73, 10.44], [4.55, 3.007, 10.17], [8.109, 10.071, 9.966], [0.289, 7.352, 5.165], [3.415, 0.221, 6.026], [9.812, 5.889, 11.158], [2.891, 8.901, 9.799], [9.588, 9.929, 8.029], [6.616, 9.819, 12.055], [4.969, 6.04, 13.013], [0.522, 9.846, 10.343], [7.849, 1.303, 7.779], [10.303, 8.498, 8.079], [2.657, 5.803, 8.339], [1.504, 5.877, 9.497], [7.112, 9.356, 7.397], [8.732, 4.411, 6.192], [4.313, 8.902, 7.576], [8.168, 8.371, 5.164], [0.866, 1.652, 9.307], [3.872, 1.587, 15.365], [10.218, 7.759, 9.502], [4.19, 2.051, 7.715], [7.878, 3.098, 5.699], [3.91, 10.016, 17.845], [7.615, 0.431, 14.469], [0.684, 3.47, 19.022], [2.624, 3.68, 17.408], [0.628, 4.482, 23.315], [4.148, 3.468, 19.42], [4.129, 4.483, 23.315], [0.629, 9.732, 23.316], [9.381, 2.073, 21.306], [7.522, 0.923, 19.628], [3.024, 7.609, 14.011], [7.629, 9.731, 23.315], [5.845, 7.798, 16.185], [4.148, 4.986, 17.892], [5.884, 7.671, 19.341], [4.13, 9.731, 23.315], [2.172, 7.538, 19.249], [5.88, 10.048, 21.496], [5.878, 2.075, 21.306], [9.38, 10.048, 21.495], [0.669, 6.524, 15.796], [5.818, 8.167, 14.152], [0.654, 4.64, 17.242], [2.378, 8.581, 22.886], [4.126, 7.291, 23.253], [2.292, 6.169, 17.711], [9.38, 3.332, 22.888], [0.726, 3.415, 15.696], [4.13, 5.916, 21.785], [7.632, 4.482, 23.316], [7.632, 7.29, 23.256], [4.131, 2.041, 23.262], [9.495, 7.546, 19.208], [2.379, 4.8, 21.497], [4.292, 6.216, 16.114], [2.375, 0.965, 17.65], [9.38, 4.796, 21.493], [5.88, 3.331, 22.889], [9.38, 8.58, 22.886], [7.781, 8.69, 19.287], [0.63, 7.29, 23.259], [4.131, 0.669, 21.79], [2.374, 7.327, 21.302], [3.914, 8.672, 19.348], [0.63, 2.041, 23.261], [4.227, 0.908, 19.502], [7.624, 4.908, 18.058], [0.564, 10.278, 17.824], [2.381, 2.079, 21.307], [9.25, 0.841, 17.735], [9.386, 2.357, 19.142], [2.38, 3.333, 22.89], [7.611, 8.835, 16.303], [0.567, 6.221, 19.665], [2.433, 2.388, 19.144], [5.881, 4.799, 21.497], [5.88, 7.324, 21.304], [5.873, 2.317, 19.125], [4.208, 6.172, 19.59], [0.618, 1.002, 19.575], [9.225, 3.733, 17.544], [7.631, 0.666, 21.788], [0.629, 5.918, 21.786], [0.602, 0.494, 15.785], [6.574, 3.753, 14.619], [7.63, 2.04, 23.258], [0.631, 0.668, 21.789], [7.674, 6.162, 19.695], [7.632, 5.915, 21.786], [9.383, 7.324, 21.304], [5.88, 8.581, 22.885], [2.381, 10.052, 21.498], [2.118, 8.816, 17.443], [7.641, 4.662, 12.136], [9.216, 6.244, 17.551], [5.79, 9.149, 17.917], [9.868, 8.698, 17.411], [6.689, 5.496, 13.795], [6.16, 1.146, 17.356], [5.969, 1.831, 15.145], [6.132, 6.481, 17.762], [4.144, 8.899, 16.127], [7.616, 3.447, 19.465], [9.654, 1.157, 13.963], [9.293, 7.481, 15.896], [7.508, 6.386, 15.385], [7.742, 9.126, 13.435], [5.886, 3.867, 17.603], [0.621, 8.822, 19.509], [7.582, 10.198, 17.895], [9.41, 8.471, 14.22], [4.848, 0.43, 10.676], [2.572, 7.352, 15.913], [1.997, 1.91, 15.499], [1.349, 1.787, 13.441]]}, "run_times": ["melt and quench of 2 cells with the learned potential PET-MAD, 64 runs (167 atoms): 2,192 to 5,399 s each on 4 vCPUs (AMD EPYC, Intel Xeon).", "r²SCAN relaxation, 127 runs (167 atoms): 117 to 1,279 s each on 16 vCPUs (AMD EPYC, Intel Xeon).", "HSE06 single point, 4 runs (167 atoms): 496 to 995 s each on 16 vCPUs (AMD EPYC, Intel Xeon)."]}